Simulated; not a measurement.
{"formula": "Mn2FeSn3", "space_group": "Cmmm", "property": "band gap", "method": {"name": "HSE06, without phonons or spin–orbit coupling", "program": "dft", "known_error": "In our tests HSE06 closed several narrow gaps, of up to 0.3 eV, and an optical one of 0.75 eV. A zero can also be false where the real crystal has a lower symmetry."}, "notes": ["The remaining notes are on the crystal's structure and ground state.", "r²SCAN puts the magnetic metals Cr, Fe and Co too low in energy beside many of their compounds, so one that has been made can seem unstable, most of all where that element is among its competing phases. r²SCAN puts grey tin, the reference for Sn, about 0.1 eV per atom too far below white tin, the metal (against the real difference in Mehl et al., arXiv:2010.07168). So a metal's formation energy can be about 0.1 eV too high for each Sn atom, as our fit to measured intermetallics also finds, with a wide scatter. That changes its energy above the hull only where elemental Sn is a competing phase.", "r²SCAN can give a metal moments that are too large, or that the real one lacks, and can choose the wrong order.", "r²SCAN's large moments on Mn made several metals' volumes over 5% too large in our tests."], "values": {"band_gap_eV": 0.0}, "structure": {"cell": {"a": 5.499, "b": 9.3, "c": 4.556}, "sites": [["Mn", "4e", 0.25, 0.25, 0], ["Fe", "2a", 0, 0, 0], ["Sn", "2b", 0.5, 0, 0], ["Sn", "4j", 0, 0.165, 0.5]], "relaxed_in": "r²SCAN", "starting_structure": "a calculated one from the Open Quantum Materials Database"}, "ground_state": {"method": "r²SCAN", "program": "dft", "energy_above_hull_meV_per_atom": 22, "band_gap_eV": 0.0, "band_gap_with_spin_orbit_eV": 0.0, "magnetic_order": "ferromagnetic"}, "notes_on_the_results": {"notes": ["Neither spin has a gap at the Fermi level in HSE06."]}, "run_times": {"this_property": ["HSE06 single point with band energies (6 atoms, 126 k-points, bands at 9 k-points, spin-polarised): 3.6 min on 16 vCPUs (AMD EPYC).", "HSE06 single point (6 atoms, 126 k-points, spin-polarised): 68 s on 16 vCPUs (AMD EPYC).", "Together these used 76 vCPU-minutes."]}}